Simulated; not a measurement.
{"formula": "Y2RuSi2", "space_group": "P4/mbm", "property": "electric field gradients and quadrupole couplings", "method": {"name": "r²SCAN", "program": "dft", "known_error": "In our tests on 74 crystals, 83 quadrupole couplings of various elements lay typically 10% from the measured ones, and within 25% four times in five, though small ones can be far off."}, "notes": ["The gradients are for atoms at rest. Vzz is the tensor's principal value of largest size. A coupling is the size of eQVzz/h, for the isotope's tabulated quadrupole moment Q (Stone, IAEA, INDC(NDS)-0833, 2021)."], "caution": "Some of these results are doubtful; see the notes after them.", "structure": {"cell": {"a": 6.664, "c": 4.308}, "sites": [["Y", "4g", 0.1762, 0.6762, 0], ["Ru", "2b", 0, 0, 0.5], ["Si", "4h", 0.3697, 0.8697, 0.5]], "relaxed_in": "r²SCAN", "starting_structure": "a calculated one from the Alexandria database"}, "values": {"sites": {"Y": {"Vzz_1e21_V_per_m2": 1.04, "asymmetry": 0.19}, "Ru": {"Vzz_1e21_V_per_m2": 7.39, "asymmetry": 0.0, "Vzz_axis": "along c", "isotope": "101Ru", "quadrupole_coupling_size_MHz": 82.2, "highest_NQR_line_MHz": 24.7}, "Si": {"Vzz_1e21_V_per_m2": 2.29, "asymmetry": 0.56}}}, "ground_state": {"method": "r²SCAN", "program": "dft", "energy_above_hull_meV_per_atom": 110, "magnetic_order": "none"}, "notes_on_the_results": {"notes": ["By Löwdin's projections, Ru's d orbitals hold 7.46 electrons, and dxy + dx²−y² − (dxz + dyz)/2 − dz² is −0.27, with z along the axis of Vzz. These counts move charge from anions to cations, so they compare only between sites with like neighbours, and to about 0.03 electron. A positive imbalance makes Vzz more positive, but uneven p orbitals, which aren't counted, often outweigh it.", "At Y and Si, a coarser mesh of k-points may change the gradient by up to a quarter, or by 0.04 × 10²¹ V/m² where it is small.", "The remaining notes are on the crystal's structure and ground state.", "The crystal lies 110 meV per atom above another structure of this formula, one built by analogy with a form of Y₂RuGe₂, in space group C2/m."]}, "run_times": {"this_property": ["r²SCAN single point with electric field gradients (10 atoms, 2,106 k-points): 17 s on 16 vCPUs (Intel Xeon).", "r²SCAN single point with electric field gradients (10 atoms, 980 k-points): 28 s on 4 vCPUs (Intel Xeon).", "r²SCAN single point (10 atoms, 448 k-points): 37 s on 4 vCPUs (Intel Xeon).", "Together these used 8.9 vCPU-minutes."]}}